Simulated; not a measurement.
{"property": "binding energies and charge levels of a defect pair", "host": "litharge-type SnO", "formula": "SnO", "space_group": "P4/nmm", "defect": "F on a site of O next to N on a site of O", "symbol": "F_O–N_O", "method": "The defects' values and the gaps are calculated by DFT, and not measured. The main ones are the hybrid HSE06's, with r²SCAN's beside them where those were obtained. The program is the DFT code, a plane-wave PAW code, at 420 eV, with one mean-value k-point in each supercell. In every functional the cell is held at r²SCAN's lattice, and the host's sites and the distances between them are r²SCAN's. At each charge r²SCAN relaxed many starts in the small cell (sites, bonds made or broken, spins and random moves), and the best of those in the main cell. HSE06 then relaxed the best few at the charges that might be stable, with further starts where a carrier might settle on one atom. Charged cells have Kumagai and Oba's correction (Phys. Rev. B 89, 195205), by our own code, with the static permittivity. Band edges are the perfect crystal's in the same functional, a hybrid's from a coarse mesh plus r²SCAN's change to a fine one, and they aren't shifted to the measured gap. As a check of the size, r²SCAN's lowest structures were relaxed again in the large cell. There is no spin–orbit coupling, dispersion term or vibrational energy. Each run's spin is collinear and fixed. Open shells with no net spin were tried only on dangling bonds in a covalent crystal, or where some moments had turned over by themselves. Holes on separate anions were mostly tried only with parallel spins, so their net spin is undecided.", "known_error": "Against 60 measured levels of pairs, most of them in Si and none a deep one in an oxide, this method's HSE06 missed by 0.09 eV on average and by at most 0.42, so close levels or spins may be in the wrong order, and 14 of the 60 came out metastable or at or beyond a band's edge. Against 18 measured binding energies HSE06 missed by 0.21 eV on average and by at most 0.74, nearly always binding too strongly. Other functionals' values weren't checked against measurements. Levels in wide-gap oxides and nitrides are probably less sure, since they move with the share of exact exchange. The large cell moved about 95% of r²SCAN's levels and bindings by 0.09 eV or less, though it tends to move a layered host's further. Searching 61 defects again, with three times the random moves, found a lower state in HSE06 for 5 of them, by 0.2 to 0.5 eV, and at 7 of 183 stable charges.", "definitions": "The two parts are nearest neighbours of their kinds of site, and an interstitial lies beside its partner or on an atom beside it. A binding energy is the separate parts' energy less the pair's, so it's positive where they attract. At a fixed charge the parts share it in the cheapest way that their counted states allow, which may leave a hole (h⁺) or an electron (e⁻) to the crystal. At a given Fermi level each has its own stable charge, and electrons come and go at that level. A neutral defect is the lowest of its neutral state and its charged ones with their carriers given to the crystal, at the band's edge or self-trapped. Each charge has the lowest sites, shape and spin that were found for it, so a level may join states on unlike sites. Levels are thermodynamic. Stable charges, structures and unlabelled values are HSE06's. A level at or just beyond an edge is of a localised state, and may lie inside the real gap, above all where HSE06's is too narrow. Another functional's values are for the same charges, from its own valence band, and may lie outside its own gap. They're left out where no such state was obtained in it, or its lowest isn't counted. A state isn't counted if a carrier has over 30% of its weight spread on the far half of the atoms, so shallow, hydrogen-like levels are missing, and such a donor or acceptor shows as charged across the gap. Nor is one in which the host breaks down at an extreme charge, by joining its anions with more holes than the parts bring or by further atoms leaving their sites, though most that have a milder charge's shape do count, as do most pairs with v_O at +2. Such states weren't searched in full. A state's energy is its cell's less the perfect cell's, with its electrons exchanged at the valence band's top and no reservoir for its atoms. Its nearest atoms are in Å from its middle. An atom's moment is the spin in its share of the cell, which can be a neighbour's dangling bond's. A small v is a vacancy.", "notes_with_values_in_HSE06_unless_they_name_another_method": [], "band_gap_eV": {"HSE06": 0.61, "r2SCAN": 0.37}, "binding_energies": {"at_fixed_charge": [{"reaction": "F_O(+1) + N_O(-1) → F_O–N_O(0)", "binding_eV": {"HSE06": 0.28, "r2SCAN": 0.29, "r2SCAN_in_the_large_cell": 0.29}}], "by_fermi_level_in_HSE06": [{"fermi_level": "the valence band's top", "reaction": "F_O(+1) + N_O(-1) → F_O–N_O(0)", "binding_eV": {"HSE06": 0.28}}, {"fermi_level": "mid-gap", "reaction": "F_O(+1) + N_O(-1) → F_O–N_O(0)", "binding_eV": {"HSE06": 0.28}}, {"fermi_level": "the conduction band's bottom", "reaction": "F_O(+1) + N_O(-1) → F_O–N_O(0)", "binding_eV": {"HSE06": 0.28}}], "between_neutral_defects_in_HSE06": {"binding_eV": {"HSE06": 0.89}, "with_their_carriers_in_the_crystal": ["F_O(+1)", "N_O(-1)"]}, "further_apart_in_r2SCAN": {"charge": 0, "about": "Some pairings beyond nearest neighbours, on the nearest pair's kinds of site, each relaxed once at its spin, with no search. A negative energy means that it's bound more strongly.", "pairings": [{"sites_apart_Å": 3.81, "energy_above_the_nearest_pair_eV": {"r2SCAN": 0.01}}, {"sites_apart_Å": 4.94, "energy_above_the_nearest_pair_eV": {"r2SCAN": 0.16}}]}}, "stable_charges_in_HSE06": [0], "charge_transition_levels": [], "parts_alone": {"F_O": {"stable_charges_in_HSE06": [1], "charge_transition_levels": []}, "N_O": {"stable_charges_in_HSE06": [-1], "charge_transition_levels": []}}, "states": [{"method": "HSE06", "charge": 0, "stable_for_fermi_levels_eV": [0.0, 0.61], "net_spin_μB": 0, "structure": "One F lies on a 4-fold site of O, with 4 Sn at 2.29 to 2.44 Å, 3 O at 2.57 to 2.64 Å and 1 N at 2.76 Å. One N lies on a 4-fold site of O, with 4 Sn at 2.16 to 2.19 Å, 1 F at 2.76 Å and 3 O at 2.78 Å. Those two atoms are 2.76 Å apart.", "energy_eV": {"HSE06": -57.151}, "of_which_Kumagai_Oba_correction_eV": 0, "nearest_atoms": ["F 0.97 -0.98 0.00", "N -0.97 0.98 0.00", "Sn 0.83 1.16 1.17", "Sn -1.16 -0.82 -1.17", "Sn -1.01 2.85 -1.14", "Sn -2.85 1.02 1.14", "Sn 0.89 -2.94 1.19", "Sn 2.94 -0.91 -1.19", "O 2.79 -2.80 0.01", "O -0.97 -2.76 0.04", "O 2.77 0.95 -0.04", "O -2.94 2.94 0.00", "O -2.99 -0.94 -0.03", "O 0.96 2.98 0.03"]}], "search": {"charges_tried": [-2, -1, 0, 1, 2], "r2SCAN_relaxations_in_the_small_cell": 226, "r2SCAN_relaxations_in_the_main_cell": 12, "HSE06_relaxations": 1}, "host_crystal": {"lattice": "relaxed in r²SCAN", "primitive_cell_Å": ["3.8076 0.0000 0.0000", "0.0000 3.8076 0.0000", "0.0000 0.0000 4.9395"], "atoms_Å": ["Sn 0.9519 0.9519 1.1471", "Sn 2.8557 2.8557 3.7924", "O 2.8557 0.9519 0.0000", "O 0.9519 2.8557 0.0000"], "static_permittivity_in_r2SCAN_xx_yy_zz": [20.8, 20.8, 11.6], "supercells": {"small": {"atoms": 72, "nearest_image_Å": 11.3}, "main": {"atoms": 120, "nearest_image_Å": 13, "matrix": [[-1, -2, 2], [2, 1, 2], [-2, 3, 0]], "k_point": [0.23, -0.23, -0.25]}, "large": {"atoms": 240, "nearest_image_Å": 17}}}, "run_times": ["search of many r²SCAN relaxations, four at a time, in the small cell, 8 runs (72 atoms): 539 to 1,526 s each on 16 vCPUs (AMD EPYC).", "r²SCAN relaxation, in the main cell, 15 runs: 53 to 249 s each on 8 vCPUs (AMD EPYC, Intel Xeon).", "HSE06 band edges, in the primitive cell (4 atoms): 7 s on 32 vCPUs (AMD EPYC).", "r²SCAN band edges, in the primitive cell, 2 runs (4 atoms): 6 to 8 s each on 32 vCPUs (AMD EPYC).", "HSE06 relaxation, in the main cell, 2 runs: 6 to 7 s each on one H100.", "r²SCAN relaxation, in the large cell, 2 runs: 5 to 6 s each on one H100."]}